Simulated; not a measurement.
{"formula": "CaMgCrO4F", "space_group": "C2/c", "property": "Bader charges", "method": {"name": "r²SCAN+U (U = 1 eV on Cr), with Bader's analysis of the density", "program": "our DFT code", "known_error": "In our tests on over 100 crystals, our DFT code's and VASP's mean charges of an element differed by 0.01 e in the median, and by about 0.3 e at most, in perchlorates, where our DFT code's match a calculation with all the electrons."}, "notes": ["A Bader charge is not an oxidation state: in a salt it's usually smaller, and in an alloy it also counts how the atoms share the space.", "Our own script averages the atoms' charges, and gives any maximum of the density on a bond between two like atoms of a non-metal or metalloid to those atoms.", "The remaining notes are on the crystal's structure and ground state.", "r²SCAN+U can choose the wrong magnetic order, or give one to a crystal that really has none."], "caution": "The crystal's structure or ground state is in some doubt; see the notes after the results.", "structure": {"cell": {"a": 6.661, "b": 8.969, "c": 7.075, "beta": 112.92}, "sites": [["Ca", "4e", 0, 0.3323, 0.25], ["Mg", "4a", 0, 0, 0], ["Cr", "4e", 0, 0.6777, 0.25], ["O", "8f", 0.1128, 0.212, 0.6205], ["O", "8f", 0.1742, 0.441, 0.922], ["F", "4e", 0, 0.0813, 0.25]], "relaxed_in": "r²SCAN+U (U = 1 eV on Cr)", "starting_structure": "a calculated one from the Open Quantum Materials Database"}, "values": {"mean_charges_e": {"Ca": 1.66, "Mg": 1.78, "Cr": 2.11, "O": -1.16, "F": -0.89}, "mean_basin_volumes_Å3": {"Ca": 12.1, "Mg": 4.5, "Cr": 7.5, "O": 15.1, "F": 13.0}}, "ground_state": {"method": "r²SCAN+U", "program": "our DFT code", "energy_above_hull_meV_per_atom": 51, "magnetic_order": "antiferromagnetic", "kind_of_order_is_decided_in_this_method": false}, "notes_on_the_results": {"notes": ["The remaining notes are on the crystal's structure and ground state.", "The magnetic order is undecided, since the lowest states are too close to rank with confidence.", "The gap depends on the order: in r²SCAN+U and on the same k-points, another state, with a net moment of 1.0 μB per formula unit, has a gap that is 0.27 eV narrower.", "In our tests on oxides of tetravalent or pentavalent Cr, so narrow a gap in r²SCAN with a U was typically a quarter of HSE06's. So it may be several times too narrow, though the only one that we could set against measurement was too wide."]}, "run_times": {"this_property": ["Our DFT code, r²SCAN+U single point with Bader charges (16 atoms, 245 k-points, spin-polarised): 55 s on 16 vCPUs (AMD EPYC)."]}}